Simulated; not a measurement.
{"formula": "CoCO3", "space_group": "R-3c", "property": "the elastic constants, and the bulk, shear and Young's moduli, in HSE06+D3", "method": {"name": "small strains in HSE06, starting from the crystal as relaxed in HSE06+D3", "program": "dft", "run_in": "HSE06+D3", "as_run": ["The DFT code strained the relaxed crystal in HSE06+D3. Its stresses aren't corrected for its coarse k-mesh, since we make no such correction for a magnetic insulator."], "by_quantity": ["bulk modulus: HSE06+D3, Hill's mean"], "in_general": "The crystal is relaxed in HSE06, with D3 dispersion if its ground state is in HSE06+D3 or has layers, chains or molecules, and strained slightly along each independent direction, in its magnetic order. Each cell's atoms are relaxed on a coarse k-mesh, and r²SCAN's change of stress on a fine one corrects for that, except in magnetic, correlated or nearly gapless insulators. The moduli are Hill's means at 0 K. The DFT code relaxes the crystal and each strained cell's atoms, and gives the stresses. Our own scripts combine them and fit the constants."}, "notes": ["The DFT code strained the relaxed crystal in HSE06+D3. Its stresses aren't corrected for its coarse k-mesh, since we make no such correction for a magnetic insulator."], "caution": "Some of these results are doubtful; see the notes after them.", "structure": {"cell": {"a": 4.642, "c": 14.822}, "sites": [["Co", "6b", 0, 0, 0], ["C", "6a", 0, 0, 0.25], ["O", "18e", 0.2752, 0, 0.25]], "relaxed_in": "HSE06+D3", "starting_structure": "a measured one from the Crystallography Open Database"}, "values": {"bulk_modulus_in_HSE06+D3_in_GPa": 136, "shear_modulus_in_HSE06+D3_in_GPa": 64, "Young's_modulus_in_HSE06+D3_in_GPa": 166}, "notes_on_the_results": {"notes": ["Elastic constants in GPa (atoms relaxed under strains of about 1%, x along a and y in the plane of a and b): C₁₁ = 275, C₁₂ = 114, C₁₃ = 84.0, C₃₃ = 163, C₄₄ = 56.2, C₁₄ = 18.7.", "A polycrystal, by Hill's mean: bulk modulus 136 GPa, shear modulus 63.9 GPa, Young's modulus 166 GPa, Poisson's ratio 0.30."], "on_the_method": {"caveats": ["D3's coefficients change steeply with this crystal's size, which may have given it a false cell, energy, modulus or magnetic order."]}}, "run_times": {"this_calculation": ["HSE06+D3 relaxation in a fixed cell for the elastic constants, 5 runs (10 atoms, 4×4×4 k-mesh, spin-polarised): from 30 s (1 step) to 6.5 min (7 steps) on 16 vCPUs, summing to 19 min."]}}